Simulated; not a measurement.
{"material": "amorphous Hf₆₃Al₃₇ oxynitride with 47% N", "family": "amorphous high-κ oxides", "design": {"base": "Hf", "second": "Al", "second_percent": 37, "third": null, "third_percent": 0, "fourth": null, "fourth_percent": 0, "nitrogen": 47}, "nominal_atomic_percent": {"Al": 14.98, "Hf": 25.51, "N": 27.97, "O": 31.54}, "method": "One cell of this glass, which learned potentials quenched from the melt and DFT then relaxed. One cell's values scatter about the glass's. Springs kept the hot anions from pairing. So fast a quench leaves more disorder than a real glass has, and the composition may really crystallise or unmix. VASP then calculated the cells in r²SCAN+rVV10 at one k-point, without spin. A cell counts as relaxed if no force is over 0.15 eV/Å. A learned potential proposes how the ions follow a strain or a field, and directions in which it slides are pinned. That can leave one cell's modulus a fifth too high. The moduli are Voigt's averages, an upper bound. Neighbours are counted within 1.32 times the cation's usual distance to its three nearest anions, and their means are over the cations. The mean bond length averages each kind of bond's median. The formation energy is from the elements' crystals and molecules, whose runs had their own cutoff and k-meshes, with no correction. The electrons' responses are plain r²SCAN's. The spectrum is of independent electrons on a finer mesh, with the empty bands raised by HSE06's shift. Tauc's line is fitted where α is 30,000 to 200,000 per cm, and no gap is given where it ends well below the cells' lowest transitions. The index is at 633 nm, from ε∞ in a finite field, with that spectrum's dispersion.", "check_against_measurements": {"summary": "Against measurements on dense films and bulk glasses of oxides and oxynitrides, this method's mean error, and its root-mean-square error in a change, were: density 1% low and 5% (45 cases); Young's modulus 18% low and 21% (29 cases); index 1% high and 3% (34 cases); dielectric constant κ 3% low and 37% (76 cases); Tauc gap 13% low and 23% (31 cases, and 1 with no value). Over amorphous materials of all sorts, they were 1% high and 2% for 50 bond lengths, and 1% high and 13% for 53 coordination numbers. No formation energy or thermal conductivity was compared.", "properties": {"density": {"bar": "met", "least_change_taken_as_resolved": "12%"}, "Young's modulus": {"bar": "missed, with an error in a change of 21% (23% among films), against a bar of 11% and 64% for predicting no change", "least_change_taken_as_resolved": "26%"}, "refractive index": {"bar": "missed, with an error in a change of 4.1% among films, against a bar of 3.5% and 19% for predicting no change", "least_change_taken_as_resolved": "7%"}, "dielectric constant κ": {"bar": "missed, with an error in a change of 37% (45% among films), against a bar of 15% and 90% for predicting no change", "least_change_taken_as_resolved": "57%"}, "Tauc gap": {"bar": "missed, with an error in a change of 23%, against a bar of 9% and 39% for predicting no change", "least_change_taken_as_resolved": "26%"}, "mean bond length": {"bar": "missed, with an error in a change of 2.7% among films, against a bar of 2% and 22% for predicting no change", "least_change_taken_as_resolved": "4%"}, "mean coordination number": {"bar": "missed, with an error in a change of 13% (15% among films), against a bar of 10% and 69% for predicting no change", "least_change_taken_as_resolved": "17%"}}}, "atoms_in_the_cell": {"Al": 15, "Hf": 27, "N": 29, "O": 33}, "density_g_per_cm3": 7.865, "youngs_modulus_gpa": 164.223, "mean_coordination": 5.31, "mean_bond_length_angstrom": 2.061, "formation_energy_ev_per_atom": -2.575, "static_dielectric_constant": 17.669, "refractive_index": 2.265, "tauc_gap_ev": 3.432, "bulk_modulus_gpa": 134.663, "shear_modulus_gpa": 63.321, "electronic_dielectric_constant": 4.865, "hse06_gap_between_levels_at_gamma_ev": 3.24, "failures": [], "structure_from_the_learned_potential": {"cubic_cell_side_angstrom": 10.937, "positions_angstrom": {"Al": [[9.79, 4.339, 7.354], [2.482, 9.373, 6.269], [2.364, 6.736, 4.452], [8.943, 1.437, 7.192], [3.829, 10.615, 3.642], [4.794, 8.562, 8.626], [7.693, 6.976, 4.627], [4.671, 9.128, 0.784], [2.181, 5.617, 9.719], [5.596, 1.293, 1.408], [4.191, 6.903, 6.65], [1.844, 4.498, 6.402], [1.233, 9.345, 3.271], [1.827, 6.727, 1.515], [10.501, 1.95, 10.064]], "Hf": [[4.381, 3.523, 7.683], [6.9, 9.818, 2.473], [1.767, 1.509, 7.798], [7.398, 3.51, 9.447], [4.943, 5.731, 10.888], [4.609, 0.442, 9.812], [9.083, 1.998, 1.735], [5.083, 7.041, 2.963], [10.319, 8.361, 5.321], [4.896, 0.532, 6.737], [7.556, 7.357, 0.042], [7.244, 9.426, 7.059], [2.613, 3.046, 10.915], [2.008, 8.796, 9.149], [10.338, 4.571, 3.907], [7.237, 3.815, 6.115], [1.238, 1.77, 2.528], [10.472, 10.162, 7.869], [10.099, 9.981, 0.754], [9.936, 7.496, 2.311], [6.715, 1.424, 4.4], [9.873, 0.44, 4.191], [10.218, 4.739, 0.563], [7.051, 6.392, 7.933], [9.96, 7.185, 9.086], [7.489, 0.025, 9.848], [6.938, 4.397, 2.138]], "N": [[9.244, 0.676, 10.8], [3.775, 1.556, 8.344], [1.556, 8.335, 4.915], [3.669, 9.43, 10.19], [6.17, 4.504, 8.006], [8.115, 0.496, 3.034], [8.448, 3.076, 7.686], [8.447, 10.789, 8.001], [5.678, 10.192, 8.368], [6.462, 1.698, 9.624], [3.659, 10.522, 5.498], [5.999, 10.527, 0.567], [2.113, 10.926, 3.049], [6.967, 5.151, 10.918], [9.592, 6.667, 0.211], [5.598, 2.412, 6.184], [8.445, 8.853, 1.32], [9.516, 6.664, 4.082], [9.077, 4.148, 2.199], [3.234, 8.167, 7.588], [10.344, 10.413, 5.903], [5.652, 7.591, 0.997], [10.277, 9.278, 3.421], [1.664, 10.373, 7.762], [7.965, 8.128, 9.115], [10.696, 2.416, 3.764], [8.988, 5.703, 8.242], [3.642, 4.395, 9.697], [5.324, 0.661, 3.106]], "O": [[6.979, 2.442, 1.383], [0.575, 4.253, 7.562], [1.122, 4.564, 10.625], [6.63, 8.352, 3.828], [0.054, 2.537, 0.874], [2.547, 2.889, 6.5], [5.417, 7.013, 9.328], [0.417, 5.755, 2.128], [4.154, 1.716, 0.431], [2.878, 6.621, 0.116], [4.968, 5.111, 1.9], [1.352, 5.293, 4.897], [5.747, 7.806, 7.036], [9.353, 3.365, 10.213], [1.139, 6.895, 9.146], [1.403, 1.828, 9.795], [4.349, 9.144, 2.58], [3.394, 5.294, 6.976], [6.893, 6.044, 3.274], [2.475, 3.184, 1.914], [7.044, 5.833, 5.906], [10.561, 1.421, 8.179], [8.556, 1.54, 5.479], [0.049, 9.357, 9.925], [8.3, 8.118, 5.957], [4.099, 6.844, 4.926], [6.541, 10.704, 5.724], [10.631, 8.203, 7.421], [6.959, 3.395, 4.018], [0.965, 8.31, 1.706], [2.946, 6.709, 2.804], [10.594, 0.456, 2.067], [9.369, 4.336, 5.604]]}}, "structure_relaxed_by_dft": {"cubic_cell_side_angstrom": 10.914, "positions_angstrom": {"Al": [[9.799, 4.315, 7.332], [2.468, 9.341, 6.259], [2.36, 6.734, 4.429], [8.928, 1.438, 7.161], [3.813, 10.589, 3.625], [4.802, 8.538, 8.61], [7.694, 6.934, 4.623], [4.646, 9.103, 0.791], [2.182, 5.598, 9.697], [5.545, 1.3, 1.386], [4.193, 6.878, 6.627], [1.876, 4.461, 6.362], [1.207, 9.303, 3.263], [1.8, 6.738, 1.495], [10.512, 1.914, 10.034]], "Hf": [[4.393, 3.517, 7.673], [6.848, 9.803, 2.484], [1.756, 1.497, 7.731], [7.375, 3.502, 9.433], [4.932, 5.717, 10.876], [4.573, 0.44, 9.78], [9.031, 1.964, 1.637], [5.09, 7.024, 2.969], [10.276, 8.339, 5.335], [4.873, 0.536, 6.7], [7.491, 7.364, 10.904], [7.228, 9.44, 7.01], [2.539, 3.049, 0.023], [2.006, 8.767, 9.126], [10.369, 4.526, 3.919], [7.24, 3.79, 6.109], [1.254, 1.765, 2.568], [10.403, 10.131, 7.916], [10.116, 9.926, 0.826], [9.863, 7.461, 2.322], [6.662, 1.467, 4.353], [9.826, 0.48, 4.208], [10.174, 4.731, 0.569], [7.097, 6.414, 7.843], [9.963, 7.164, 9.085], [7.469, 0.008, 9.851], [6.932, 4.39, 2.134]], "N": [[9.263, 0.631, 10.764], [3.766, 1.543, 8.29], [1.533, 8.325, 4.904], [3.673, 9.395, 10.154], [6.183, 4.528, 7.986], [8.083, 0.518, 3.017], [8.462, 3.069, 7.705], [8.393, 10.807, 7.998], [5.661, 10.175, 8.323], [6.437, 1.701, 9.626], [3.624, 10.509, 5.474], [5.952, 10.507, 0.568], [2.105, 10.857, 2.984], [6.959, 5.128, 0.008], [9.532, 6.661, 0.217], [5.599, 2.417, 6.178], [8.393, 8.87, 1.279], [9.519, 6.643, 4.109], [9.089, 4.072, 2.219], [3.235, 8.136, 7.577], [10.175, 10.369, 5.922], [5.622, 7.567, 1.011], [10.229, 9.258, 3.394], [1.626, 10.341, 7.713], [8.02, 8.166, 9.049], [10.808, 2.409, 3.918], [9.0, 5.681, 8.219], [3.627, 4.377, 9.692], [5.278, 0.688, 3.085]], "O": [[6.947, 2.424, 1.384], [0.61, 4.191, 7.527], [1.088, 4.577, 10.591], [6.652, 8.331, 3.857], [0.137, 2.503, 0.873], [2.582, 2.86, 6.438], [5.557, 7.057, 9.374], [0.395, 5.759, 2.119], [4.107, 1.731, 0.411], [2.87, 6.615, 0.105], [4.962, 5.114, 1.913], [1.371, 5.281, 4.876], [5.724, 7.799, 7.029], [9.307, 3.28, 10.29], [1.146, 6.869, 9.115], [1.419, 1.806, 9.744], [4.422, 9.136, 2.607], [3.402, 5.271, 6.956], [6.961, 6.074, 3.194], [2.463, 3.219, 1.964], [6.999, 5.792, 5.841], [10.547, 1.404, 8.148], [8.503, 1.623, 5.458], [0.062, 9.32, 9.924], [8.264, 8.002, 6.029], [4.091, 6.829, 4.906], [6.519, 10.705, 5.662], [10.65, 8.19, 7.406], [6.897, 3.435, 4.012], [0.905, 8.308, 1.663], [2.927, 6.761, 2.778], [10.541, 0.501, 2.111], [9.359, 4.326, 5.591]]}}, "run_times": ["melt and quench on the learned potential PET-MAD-S 1.6 (with VASP's single points, to correct its pressure), 4 runs (96 to 104 atoms): 3,548 to 7,066 s each on 4 vCPUs (AMD EPYC, Intel Xeon).", "r²SCAN+rVV10 relaxation in VASP, 6 runs (96 to 104 atoms): 268 to 443 s each on 16 vCPUs (AMD EPYC, Intel Xeon).", "r²SCAN response to a field in VASP, 4 runs (96 to 104 atoms): 957 to 2,565 s each on 16 vCPUs (AMD EPYC, Intel Xeon).", "r²SCAN+rVV10 force constants in VASP, 4 runs (96 to 104 atoms): 547 to 743 s each on 16 vCPUs (AMD EPYC).", "r²SCAN+rVV10 elastic constants in VASP, 6 runs (96 to 104 atoms): 728 to 1,395 s each on 16 vCPUs (AMD EPYC, Intel Xeon).", "HSE06 levels in VASP, 4 runs (96 to 104 atoms): 154 to 245 s each on 16 vCPUs (AMD EPYC, Intel Xeon).", "r²SCAN optical spectrum in VASP, 4 runs (96 to 104 atoms): 423 to 822 s each on 16 vCPUs (AMD EPYC, Intel Xeon).", "melt and quench on the learned potential PET-MAD-S 1.6, 2 runs (99 to 104 atoms): 4,198 to 4,563 s each on 4 vCPUs (Intel Xeon)."]}